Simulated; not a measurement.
{"formula": "Sr2Ca3Ag2", "space_group": "C2/m", "property": "surface energy and work function", "of": {"face": "(1 0 0)", "terminations": ["Ca, with Ca at 1.50 Å and SrAg at 1.92 Å beneath it as cut", "Ca, with SrAg at 0.42 Å beneath it as cut"]}, "method": {"name": "r²SCAN on a slab", "program": "dft", "known_error": "In our r²SCAN tests, work functions were 0.2 eV too low on average and up to 0.7 (37 faces of 16 crystals), and five elements' mean surface energies within 21% of measurement; compounds' are untested."}, "notes": ["The surface stress is rough: in our test on one face of a metal, it went from 0.8 to 1.9 N/m with the mesh and the thickness.", "The cut breaks 14.2 Sr–Ca (4.05 to 4.09 Å), 4.7 Ca–Ag (3.18 Å), 4.7 Ca–Ca (3.85 to 4.04 Å) and 4.7 Sr–Ag (4.13 Å) bonds per nm², for the two new faces together.", "The slab's two sides differ, so its energy and stress are their means, and any pair of numbers is in the order of the terminations.", "The slab is bare and stoichiometric. A learned potential (PET-OMat) chose its cut and starting positions, from which r²SCAN relaxed it, with its middle held. A reconstruction may have been missed, and no other thickness was tried."], "structure": {"cell": {"a": 13.303, "b": 4.312, "c": 9.798, "beta": 115.07}, "sites": [["Sr", "4i", 0.3414, 0, 0.1994], ["Ca", "2a", 0, 0, 0], ["Ca", "4i", 0.1244, 0, 0.4332], ["Ag", "4i", 0.3401, 0, 0.7732]], "relaxed_in": "r²SCAN", "starting_structure": "a calculated one from the Alexandria database", "slab": {"atoms": 21, "thickness_A": 18.1, "surface_cell": {"a": 4.31, "b": 9.8, "gamma": 90.0}}}, "values": {"mean_surface_energy_J_per_m2": 0.5, "work_function_eV": [2.79, 2.79], "mean_tensile_surface_stress_averaged_over_directions_N_per_m": 0.4, "outer_atoms_move_out_from_slab_middle_A": [{"Ca": -0.09}, {"Ca": 0.01}]}, "ground_state": {"method": "r²SCAN", "program": "dft", "energy_above_hull_meV_per_atom": 18, "magnetic_order": "none"}, "notes_on_the_results": {"notes": ["Another cut of this face gives 0.48 J/m²."]}, "run_times": {"this_property": ["The learned potential PET-OMat, first guess at the structure, which DFT may not use (7 atoms): 10 s on 4 vCPUs (AMD EPYC).", "The learned potential PET-OMat, screening and relaxations of candidate slabs, 3 runs (at most 112 atoms): from 20 s (1 face) to 2.5 min (14 faces) on 16 vCPUs (AMD EPYC), summing to 3.7 min.", "r²SCAN relaxation in a fixed cell, 6 runs (cell with vacuum): from 31 s (28 atoms, 27 k-points, 4 steps) to 64 s (42 atoms, 18 k-points, 4 steps) on 16 vCPUs, summing to 4.9 min.", "r²SCAN single point, 11 runs: from 18 s (7 atoms, 858 k-points) to 99 s (21 atoms, 78 k-points, cell with vacuum) on 16 vCPUs, summing to 10 min.", "Together these used 5.1 vCPU-hours.", "These runs were for 6 cuts of its faces together."]}}